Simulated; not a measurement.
{"formula": "TaNb2O6", "space_group": "P4_2/mnm", "property": "band gap", "method": {"name": "HSE06, without phonons or spin–orbit coupling, but for the values that name the coupling", "program": "dft", "known_error": "In our tests HSE06 closed several narrow gaps, of up to 0.3 eV, and an optical one of 0.75 eV. A zero can also be false where the real crystal has a lower symmetry."}, "notes": ["The calculation keeps the crystal's symmetry, so it could miss a gap that needs orbitals or charges to order, or atoms to pair."], "values": {"band_gap_eV": 0.0, "band_gap_with_spin_orbit_eV": 0.0}, "structure": {"cell": {"a": 4.923, "c": 8.823}, "sites": [["Ta", "2a", 0, 0, 0], ["Nb", "4e", 0, 0, 0.3492], ["O", "4f", 0.2798, 0.2798, 0], ["O", "8j", 0.2983, 0.2983, 0.3363]], "relaxed_in": "r²SCAN", "starting_structure": "a calculated one from the Alexandria database"}, "ground_state": {"method": "r²SCAN", "program": "dft", "energy_above_hull_meV_per_atom": 37, "band_gap_eV": 0.0, "band_gap_with_spin_orbit_eV": 0.0, "magnetic_order": "none"}, "notes_on_the_results": {"notes": ["When HSE06 is made self-consistent with spin–orbit coupling, there is still no gap."]}, "run_times": {"this_property": ["HSE06 single point with band energies (18 atoms, 64 k-points, bands at 3 k-points): 47 s on 16 vCPUs (AMD EPYC 9R45).", "HSE06 single point (18 atoms, 64 k-points): 20 s on 16 vCPUs (AMD EPYC).", "r²SCAN+SOC single point with band energies (18 atoms, 128 k-points, with a search for the band edges over many further k-points): 13 s on 16 vCPUs (AMD EPYC).", "HSE06+SOC single point (18 atoms, 64 k-points): 6.6 min on 16 vCPUs (AMD EPYC).", "Together these used 2.1 vCPU-hours."]}}